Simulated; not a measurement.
{"formula": "CH2N4", "space_group": "P1", "property": "spin–orbit splittings at the band edges", "method": {"name": "r²SCAN with spin–orbit coupling", "program": "dft", "known_error": "In our tests on 11 semiconductors with no atom heavier than tellurium, r²SCAN's split-off energies were typically 5% under the measured ones (in Carrier and Wei, arXiv:cond-mat/0403409), while its gaps are usually too narrow, and its spin splittings have had only one test against measurement (Sakano et al., arXiv:1205.3005)."}, "notes": ["The bands, and so the gap, were made self-consistent with spin–orbit coupling, with no atom moved.", "Coordinates of k are in the reciprocal axes of the conventional cell.", "The remaining notes are on the crystal's structure and ground state.", "In a crystal of molecules, the gap in r²SCAN+rVV10 was typically 35 to 45% narrower than by G₀W₀ in our tests."], "structure": {"cell": {"a": 3.505, "b": 4.674, "c": 4.889, "alpha": 107.9, "beta": 107.6, "gamma": 98.49}, "sites": [["C", "1a", 0, 0, 0], ["H", "1a", 0.1217, 0.1305, 0.4937], ["H", "1a", 0.7945, 0.7685, 0.8949], ["N", "1a", 0.1347, 0.1655, 0.8563], ["N", "1a", 0.1579, 0.1718, 0.3014], ["N", "1a", 0.3786, 0.4423, 0.0782], ["N", "1a", 0.3929, 0.4483, 0.3467]], "relaxed_in": "r²SCAN+rVV10", "starting_structure": "a measured one from the Crystallography Open Database"}, "values": {"r²SCAN_gap_without_the_coupling_eV": 5.47, "r²SCAN_gap_with_the_coupling_eV": 5.47, "valence_top_at": "Γ", "conduction_bottom_at": "zone-boundary point k = (0.5, 0, −0.5)", "valence_spin_splitting_meV": 0, "valence_spin_splitting_coefficient_α_eV_Å": "under 0.05", "conduction_spin_splitting_meV": 0, "conduction_spin_splitting_coefficient_α_eV_Å": "under 0.05"}, "ground_state": {"method": "r²SCAN+rVV10", "program": "dft", "energy_above_hull_meV_per_atom": 330, "magnetic_order": "none"}, "notes_on_the_results": {"notes": ["Without the coupling, neither edge is a threefold level that lies clear of the other bands, so no split-off energy is given.", "Spins at the valence edge: the band's two branches lie within 1 meV of each other. Near Γ they have no splitting that is linear in k, or one with a coefficient under 0.05 eV Å. The fit gives about 0.019, which is too small to be resolved here.", "Spins at the conduction edge: the band's two branches lie within 1 meV of each other. Near the zone-boundary point k = (0.5, 0, −0.5) they have no splitting that is linear in k, or one with a coefficient under 0.05 eV Å.", "The remaining notes are on the crystal's structure and ground state.", "Its volume ends 8% smaller than in the measured structure from which it began. The calculation leaves out thermal and zero-point expansion."]}, "run_times": {"this_property": ["r²SCAN single point, 2 runs (7 atoms): 6 s (144 k-points) and 15 s (616 k-points) on 4 vCPUs (AMD EPYC).", "r²SCAN single point with band energies, 2 runs (7 atoms, 144 k-points): 7 s (bands at 36 k-points) and 10 s (bands at 389 k-points) on 4 vCPUs (AMD EPYC).", "r²SCAN+SOC single point with band energies (7 atoms, 144 k-points, with a search for the band edges over many further k-points): 9 s on 16 vCPUs (AMD EPYC).", "Together these used 4.9 vCPU-minutes."]}}